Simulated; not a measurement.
{"formula": "YZn11Ge", "space_group": "C2/m", "property": "optical response and colour of a metal", "method": {"name": "r²SCAN", "program": "dft", "known_error": "In our tests on 21 metals, its reflectance near 633 nm missed the measured one by 4 percentage points in the median, but by 19 to 28 in copper, TiN and AuAl₂, and in an earlier test by 38 in VN."}, "notes": ["The spectrum is that of independent particles, without local fields or spin–orbit coupling. The free electrons' damping isn't calculated, but taken as 0.1 eV. The transitions between bands are smeared by 0.1 eV, and their lifetimes, which would smooth peaks and dips, are left out.", "A reflectance is a flat surface's at normal incidence, and the colour is that of its mirror reflection in daylight. They and ε are means over polarisations. The film is free-standing and has that mean ε, and the sunlight is AM1.5G. The sphere is far smaller than the wavelength, and a value for a range is a mean over photon energy.", "The lowest plasmon is taken as the first energy at which ε₁ rises through zero with an ε₂ under 2, or under 5 if that zero is sharp. The strongest peak of energy loss can lie far higher. Over 8 eV ε₁ often grazes zero, so the plasmon can be many eV wide, and another zero could have counted. Its energy hasn't been tested against measurement."], "structure": {"cell": {"a": 5.295, "b": 12.409, "c": 6.684, "beta": 112.96}, "sites": [["Y", "2a", 0, 0, 0], ["Zn", "2d", 0, 0.5, 0.5], ["Zn", "4e", 0.25, 0.25, 0], ["Zn", "8j", 0.0992, 0.39, 0.2148], ["Zn", "8j", 0.1988, 0.1805, 0.3537], ["Ge", "2c", 0, 0, 0.5]], "relaxed_in": "r²SCAN", "starting_structure": "a calculated one from the Alexandria database"}, "values": {"unscreened_plasma_energy_of_free_electrons_eV": 5.48, "least_unscreened_plasma_energy_over_polarisations_eV": 4.82, "polarisation_of_plasmon_and_onset": "in the direction in which the crystal conducts best", "lowest_plasmon_eV": 12.93, "interband_onset_eV": null, "reflectance_percent": {"450 nm": 71, "550 nm": 71, "633 nm": 70, "650 nm": 69}, "permittivity_at_633_nm": {"ε1": -11, "ε2": 40}, "interband_ε2": {"0.5 eV": 81, "0.75 eV": 57, "1 eV": 56, "1.25 eV": 53, "1.5 eV": 44, "2 eV": 39, "3 eV": 18, "5 eV": 4.4}, "plasmonic_quality_−ε1/ε2_at_633_nm": 0.28, "colour_CIELAB": {"L*": 88, "a*": -1, "b*": 0, "C*": 1}, "sunlight_absorbed_by_an_opaque_piece_percent": 28, "daylight_through_a_10_nm_film_percent": 10, "width_of_hyperbolic_range_eV": 0.0, "absorption_of_a_small_sphere_in_water_um2_per_um3": {"400 to 700 nm": 8.0, "700 to 1350 nm": 2.9}, "mean_interband_ε2_from_800_to_2500_nm": 56}, "ground_state": {"method": "r²SCAN", "program": "dft", "energy_above_hull_meV_per_atom": 75, "magnetic_order": "none"}, "notes_on_the_results": {"notes": ["The free electrons' plasma energy is 5.48 eV (6.4 at 8° from a, 5.1 nearly perpendicular to the ab plane and 4.8 along b). The plasmon is given for light polarised in the direction in which the crystal conducts best. With the transitions between bands, the lowest plasmon lies at 12.93 eV, where that polarisation's ε₁ rises through zero and ε₂, with the free electrons' part, is 0.67.", "For light polarised in the direction in which the crystal conducts best, the ε₂ of the transitions between bands is already over 1 at 0.3 eV, the lowest energy that is looked at, so no onset is given. A clear window, in which it stays under 1 just above the plasmon, is looked for only where the plasmon lies under 5 eV.", "At 633 nm, depending on the polarisation, the reflectance runs from 67 to 73%, a contrast of 6 points.", "The absorption of a small sphere of it in water has no strong, clear peak between 0.5 and 5 eV, but rises to 64 μm² per μm³ by 5 eV. The sphere's plasmon needs ε₁ near −3.5 and a small ε₂.", "From 0.95 eV to 1.43 eV, ε₁ is negative for one polarisation and positive for another, and that is the widest of several such stretches. But to count as hyperbolic it has to be larger in size than ε₂ in both, and no such range is 0.05 eV wide. Within that stretch it comes nearest at 1.24 eV, where ε is −29 + 62i nearly perpendicular to the bc plane and 3.5 + 44i at 3° from c."]}, "run_times": {"this_property": ["r²SCAN single point with independent-particle optics (13 atoms, 375 k-points, 147 bands, k·p interpolation between the k-points): 61 s on 16 vCPUs (AMD EPYC)."]}}